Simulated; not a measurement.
{"formula": "Zr5AlSn2", "space_group": "I4/mcm", "property": "Bader charges", "method": {"name": "r²SCAN, with Bader's analysis of the density", "program": "our DFT code", "known_error": "In our tests on over 100 crystals, our DFT code's and VASP's mean charges of an element differed by 0.01 e in the median, and by about 0.3 e at most, in perchlorates, where our DFT code's match a calculation with all the electrons."}, "notes": ["Sites are numbered by element in the order of the structure's list, and are given only where an element's atoms differ by 0.05 e or more.", "A Bader charge is not an oxidation state: in a salt it's usually smaller, and in an alloy it also counts how the atoms share the space.", "Our own script averages the atoms' charges, and gives any maximum of the density on a bond between two like atoms of a non-metal or metalloid to those atoms.", "Electrons between the atoms, as in an electride, count as an atom's unless the density has a maximum there.", "The values leave out spin–orbit coupling."], "caution": "The crystal's structure or ground state is in some doubt; see the notes after the results.", "structure": {"cell": {"a": 11.233, "c": 5.537}, "sites": [["Zr", "4b", 0, 0.5, 0.25], ["Zr", "16k", 0.077, 0.2146, 0], ["Al", "4a", 0, 0, 0.25], ["Sn", "8h", 0.1637, 0.6637, 0]], "relaxed_in": "r²SCAN", "starting_structure": "a calculated one from the Materials Cloud three-dimensional crystals database, as copied in the data set Massive Atomic Diversity"}, "values": {"mean_charges_e": {"Zr": 0.95, "Al": -1.34, "Sn": -1.71}, "charges_of_unlike_sites_e": {"Zr1": 0.78, "Zr2": 1.0}, "mean_basin_volumes_Å3": {"Zr": 18.3, "Al": 22.5, "Sn": 30.4}}, "ground_state": {"method": "r²SCAN", "program": "our DFT code", "energy_above_hull_meV_per_atom": 0, "magnetic_order": "ferromagnetic", "kind_of_order_is_decided_in_this_method": false}, "notes_on_the_results": {"notes": ["The remaining notes are on the crystal's structure and ground state.", "The magnetic order is undecided, since the lowest states are too close to rank with confidence. DFT often gives a metal weak moments that the real one lacks, so this one's may not be real."]}, "run_times": {"this_property": ["Our DFT code, r²SCAN single point with Bader charges (16 atoms, 320 k-points, spin-polarised): 50 s on 16 vCPUs (AMD EPYC)."]}}